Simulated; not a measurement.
{"step": "IrCl(CO)3* + AlCl3* → Ir(CO)3* + AlCl4*", "face": "IrAl(110)", "about": "Part of a network of reactions for the thermal atomic layer deposition of IrAl on itself. The slab was cut from the crystal at rev-vdW-DF2's lattice (a = 3.006 Å), and is 6.5 Å thick, with its lowest 50% of atoms held and Al and Ir outermost. In rev-vdW-DF2 it had the lowest surface energy, by only 1 to 3%, of 8 endings of 5 low-index faces that aren't polar, each in its smallest cell, at chemical potentials midway between those of the film's equilibria with its two neighbouring solids. In rev-vdW-DF2's tests of this slab with Cl, CO and an adatom, a finer k-mesh than the energies' moved an energy of adsorption by up to 0.04 eV (2.2%), a wider cell (where the site was the same) by 0.02 eV (1.0%), and more held layers by 0.08 eV (4.1%), where the percentages are of those energies' mean size.", "method": "Plane-wave PAW DFT in our DFT code. rev-vdW-DF2 made the structures and vibrations, from starts that learned potentials proposed, and r²SCAN+rVV10, optB88-vdW and RPBE are single points on those structures. optB88-vdW is close kin to rev-vdW-DF2, so their agreement shows little, and RPBE has no dispersion, so it binds large fragments too weakly. A star marks what is adsorbed. Each fragment is alone in its cell on a clean face, where a film that grows is crowded and rough. Energies are electronic, with no zero-point energy unless they say so. The slab is Al56Ir56, with its lowest 56 atoms held, in a cell of 1.79 nm² by 25 Å, with a dipole correction. Its k-mesh is 2×2 shifted for structures and 2×2 shifted for energies, which are extrapolated from a Gaussian smearing of 0.2 eV. Each energy had a search for lower electronic states. rev-vdW-DF2's also tested for a magnet, and the other methods have spin only where it found one. Wavenumbers are with the slab held still, so by the reduced mass the stretch of a bond to one of its atoms is too low, by up to about half where that atom is much the lighter. Reactants and products are each at their lowest found, and apart, from runs that aren't among those timed here. For a metal complex that any cycle doses, a whole silane, H2, O2, O3 and N2O, that is only among the forms in which it lands from the gas. Atoms count as bonded within 1.22 times the sum of their covalent radii plus 0.1 Å, and hollows of different stacking aren't told apart.", "search": "The learned potential PET-MAD began 36 scans and 80 guesses with the bonds half made, and refined the lowest. Another learned potential climbed from 32 copies of the lowest tops. DFT tried 4 of the lowest paths, and a lower one may exist. Moves between sites and conformers are taken to be faster than the step. One calculator jumped between all these structures, which is the likely cause of any warning on its trajectory's energy.", "known_errors": ["Against 15 barriers of small molecules on Ru, Rh, Ir and NiAl, derived from measurements (three are those of functionals that match molecular beams, one of them RPBE), the mean absolute error was 0.41 eV (46% of the mean size) in rev-vdW-DF2, 0.50 (55%) in r²SCAN+rVV10, 0.35 (39%) in optB88-vdW and 0.16 (18%) in RPBE. On average rev-vdW-DF2 put the 7 from the gas 0.56 eV (77%) too low, the 5 splittings on the surface 0.29 eV (31%) too low and the 3 recombinations 0.28 eV (22%) too high. In rev-vdW-DF2, 29 differences between them of over 0.2 eV (0.87 on average) were 58% off, and 86% had the right sign. So rev-vdW-DF2 missed our pass mark (0.2 eV and 25%, with differences under 50% off and 85% right in sign). RPBE met it. Trends between faces are barely tested. No measured case had a halogen, a precursor or a large ligand, or was on Mo or a silicide.", "In all 26 whole reactions that were checked against tabulated enthalpies (of metal halides, carbonyls and RuO₄), all four methods put the way from the gaseous precursor to the film too far uphill, by a mean 1.6 to 1.9 eV a molecule (47% to 57% of the mean size). Their spread doesn't show this error, and how it's shared among the steps is unknown.", "A random 162 steps were searched again on PET-MAD alone, about three times as hard and from another seed. In rev-vdW-DF2 its top was over 0.1 eV lower (about 14% of a typical barrier) in 24, and that much higher in 11. Only 10 of the lower ones were converged saddles that lead to the products, and those were at most 0.5 eV lower.", "As a test of the program alone, VASP made r²SCAN+rVV10 single points on the same structures for 1099 steps of smaller fragments without spin. Its barriers differed from our DFT code's by a mean 0.004 eV (0.6% of their mean size), and by at most 0.03."], "outcome": "On the lowest proposed path DFT couldn't converge this step's saddle, so the barrier is only an estimate, which may be too high or too low. The top is no stationary point: DFT relaxed it with its reacting coordinates held where PET-MAD's path was highest, and with springs on any other bond within the adsorbate that was about to part. ", "reaction_energy_eV": {"rev-vdW-DF2": -0.03, "r²SCAN+rVV10": -0.02, "optB88-vdW": -0.12, "RPBE": -0.3, "range": "0.28 eV, 238% of their mean size (0.10 eV without RPBE)", "signs": "too near zero to tell"}, "in_rev-vdW-DF2": {"apart": {"IrCl(CO)3*": "Ir to 1 Al and 2 Ir; C to 1 Al and 1 Ir; O to 1 Al; C to 1 Ir; Cl to 1 Al and 1 Ir", "AlCl3*": "Al to 1 Al and 1 Ir; Cl to 1 Ir; Cl to 1 Al", "AlCl4*": "Cl to 1 Ir (×2); Cl to 1 Al", "Ir(CO)3*": "Ir to 2 Al and 2 Ir; C to 1 Ir (×2)"}, "at_the_top": {"bonds_to_the_slab_Å": {"Ir1–Al(s)": [2.42], "Ir1–Ir(s)": [2.69, 2.84], "C2–Ir(s)": [2.08], "C4–Ir(s)": [2.05], "Cl8–Ir(s)": [2.55], "Al9–Ir(s)": [2.45], "Al9–Al(s)": [3.1, 3.12], "Cl11–Ir(s)": [2.66], "Cl12–Ir(s)": [2.5], "Cl12–Al(s)": [2.5]}, "own_bonds_Å": {"Ir1–C2": 2.01, "C2–O3": 1.18, "Ir1–C4": 2.01, "C4–O5": 1.19, "Ir1–C6": 1.88, "C6–O7": 1.16, "Cl8–Al9": 2.32, "Al9–Cl10": 2.12, "Al9–Cl11": 2.46, "Al9–Cl12": 2.72}, "bader_charge_e": -1.43, "bader_charges_e": {"Ir1": -0.12, "C2": 0.78, "O3": -1.08, "C4": 0.76, "O5": -1.09, "C6": 0.93, "O7": -1.09, "Cl8": -0.63, "Al9": 2.2, "Cl10": -0.78, "Cl11": -0.67, "Cl12": -0.65}, "work_function_eV": {"clean": 5.18, "with_it": 5.87}, "d_band_centre_of_the_bonded_atoms_when_clean_eV": -1.7, "largest_move_of_a_slab_atom_Å": 0.25, "wavenumbers_cm-1": "20 42 45 47 55 64 70 77 90 97 115 116 125 138 146 159 190 212 215 222 235 261 299 359 377 384 407 434 476 495 504 526 530 1775 1800 1986"}}, "notes": ["Whatever has over nine atoms other than H is in a wider cell than the rest. Each energy is taken against its own cell's clean slab.", "Past the top further bonds part, to give Ir(CO)2* + AlCl3* + CO* + Cl*, so the path doesn't end at the equation's products, and any backward rate follows only from detailed balance."], "run_times": ["a search for a fragment's poses with the learned potential PET-MAD (120 atoms): 2,217 s on 16 vCPUs (Intel Xeon).", "a search for a step's saddles with the learned potential PET-MAD (124 atoms): 4,400 s on 16 vCPUs (AMD EPYC).", "rev-vdW-DF2 search for a saddle and its ends in our DFT code, with the learned potential PET-MAD choosing the steps, 2 runs (124 atoms): 1,805 to 10,828 s each on 16 vCPUs (Intel Xeon).", "rev-vdW-DF2 relaxation of a slab in our DFT code (112 atoms): 81 s on 16 vCPUs (AMD EPYC).", "rev-vdW-DF2 single point on a slab in our DFT code, with a search for lower electronic states, 3 runs (112 to 124 atoms): 57 to 543 s each on 16 vCPUs (AMD EPYC, Intel Xeon).", "r²SCAN+rVV10 single point on a slab in our DFT code, with a search for lower electronic states, 2 runs (112 to 124 atoms): 194 to 245 s each on 16 vCPUs (AMD EPYC).", "optB88-vdW single point on a slab in our DFT code, with a search for lower electronic states, 2 runs (112 to 124 atoms): 75 to 306 s each on 16 vCPUs (AMD EPYC, Intel Xeon).", "RPBE single point on a slab in our DFT code, with a search for lower electronic states, 2 runs (112 to 124 atoms): 41 to 50 s each on 16 vCPUs (AMD EPYC).", "searches for saddles and their ends with a learned potential, and not DFT (124 atoms): 14 s on one shared H100.", "rev-vdW-DF2 force constants of an adsorbate by finite differences in our DFT code, 2 runs (124 atoms): 1,443 to 3,626 s each on 16 vCPUs (Intel Xeon)."]}